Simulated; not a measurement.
{"step": "SiI3N(CH3)2* → SiI2N(CH3)2* + I*", "face": "tetragonal MoSi₂(112)", "about": "Part of a network of reactions for the thermal atomic layer deposition of MoSi2 on itself. The slab was cut from the crystal at rev-vdW-DF2's lattice (a = 3.215, c = 7.867 Å), and is 8.3 Å thick, with its lowest 57% of atoms held and Si outermost. In rev-vdW-DF2 it had the lowest surface energy of 19 endings of 9 low-index faces that aren't polar, each in its smallest cell, at chemical potentials midway between those of the film's equilibria with its two neighbouring solids. In rev-vdW-DF2's tests of this slab with Cl, CO and an adatom, a finer k-mesh than the energies' moved an energy of adsorption by up to 0.02 eV (1.8%), a wider cell (where the site was the same) by 0.03 eV (2.3%), and more held layers by 0.09 eV (7.4%), where the percentages are of those energies' mean size. Its outer atoms shift off their symmetric places, in patterns that lie within 0.02 eV a cell of one another. The film is taken to be this form of the crystal, though it may grow in another, or be amorphous.", "method": "Plane-wave PAW DFT in our DFT code. rev-vdW-DF2 made the structures and vibrations, from starts that learned potentials proposed, and r²SCAN+rVV10, optB88-vdW and RPBE are single points on those structures. optB88-vdW is close kin to rev-vdW-DF2, so their agreement shows little, and RPBE has no dispersion, so it binds large fragments too weakly. A star marks what is adsorbed. Each fragment is alone in its cell on a clean face, where a film that grows is crowded and rough. Energies are electronic, with no zero-point energy unless they say so. The slab is Mo24Si60, with its lowest 48 atoms held, in a cell of 1.24 nm² by 27.5 Å, with a dipole correction. Its k-mesh is 2×2 shifted for structures and 3×3 for energies, which are extrapolated from a Gaussian smearing of 0.2 eV. Each energy had a search for lower electronic states. rev-vdW-DF2's also tested for a magnet, and the other methods have spin only where it found one. Wavenumbers are with the slab held still, so by the reduced mass the stretch of a bond to one of its atoms is too low, by up to about half where that atom is much the lighter. Reactants and products are each at their lowest found, and apart, from runs that aren't among those timed here. For a metal complex that any cycle doses, a whole silane, H2, O2, O3 and N2O, that is only among the forms in which it lands from the gas. Free molecules and solids were relaxed in rev-vdW-DF2 too, in cells and meshes of their own, and each method has one cutoff for them and the slab. Atoms count as bonded within 1.22 times the sum of their covalent radii plus 0.1 Å, and hollows of different stacking aren't told apart.", "search": "The learned potential PET-MAD began 18 scans and 40 guesses with the bonds half made, and refined the lowest, which it also tried at 24 other places. Another learned potential climbed from 32 copies of the lowest tops. DFT tried 3 of the lowest paths, and a lower one may exist. Moves between sites and conformers are taken to be faster than the step. One calculator jumped between all these structures, which is the likely cause of any warning on its trajectory's energy.", "known_errors": ["Against 15 barriers of small molecules on Ru, Rh, Ir and NiAl, derived from measurements (three are those of functionals that match molecular beams, one of them RPBE), the mean absolute error was 0.41 eV (46% of the mean size) in rev-vdW-DF2, 0.50 (55%) in r²SCAN+rVV10, 0.35 (39%) in optB88-vdW and 0.16 (18%) in RPBE. On average rev-vdW-DF2 put the 7 from the gas 0.56 eV (77%) too low, the 5 splittings on the surface 0.29 eV (31%) too low and the 3 recombinations 0.28 eV (22%) too high. In rev-vdW-DF2, 29 differences between them of over 0.2 eV (0.87 on average) were 58% off, and 86% had the right sign. So rev-vdW-DF2 missed our pass mark (0.2 eV and 25%, with differences under 50% off and 85% right in sign). RPBE met it. Trends between faces are barely tested. No measured case had a halogen, a precursor or a large ligand, or was on Mo or a silicide.", "A random 162 steps were searched again on PET-MAD alone, about three times as hard and from another seed. In rev-vdW-DF2 its top was over 0.1 eV lower (about 14% of a typical barrier) in 24, and that much higher in 11. Only 10 of the lower ones were converged saddles that lead to the products, and those were at most 0.5 eV lower.", "As a test of the program alone, VASP made r²SCAN+rVV10 single points on the same structures for 1099 steps of smaller fragments without spin. Its barriers differed from our DFT code's by a mean 0.004 eV (0.6% of their mean size), and by at most 0.03."], "outcome": "The top is a saddle that was converged on DFT's forces, with a negative curvature along its mode. DFT relaxations from its two sides gave the structures before and after it. Those could stop at 0.05 eV/Å, so either may be a shelf and no true minimum.", "top_above_the_reactants_eV": {"rev-vdW-DF2": 0.22, "r²SCAN+rVV10": 0.42, "optB88-vdW": 0.19, "RPBE": 0.32, "range": "0.23 eV, 80% of their mean size (0.23 eV without RPBE)"}, "top_above_the_free_molecule_eV": {"rev-vdW-DF2": -0.97, "r²SCAN+rVV10": -0.79, "optB88-vdW": -1.09, "RPBE": 0.77, "range": "1.86 eV, 206% of their mean size (0.30 eV without RPBE)", "signs": "differ, but only by RPBE's"}, "reaction_energy_eV": {"rev-vdW-DF2": -1.68, "r²SCAN+rVV10": -1.8, "optB88-vdW": -1.59, "RPBE": -1.6, "range": "0.21 eV, 13% of their mean size (0.21 eV without RPBE)", "signs": "agree"}, "rates": {"about": "By transition-state theory, at kT/h over the highest in free energy of the top and the two sides, with no tunnelling, diffusion or count of equivalent paths. Where two fragments meet, a constant is per site, and is to be multiplied by both coverages. The adsorbate's atoms vibrate harmonically on a rigid slab, with imaginary modes and those under 50 cm⁻¹ raised to that, which understates the entropy of what is loosely bound.", "°C": [200, 300, 400], "forward": {"rev-vdW-DF2_zero_point_change_to_the_top_eV": -0.03, "rev-vdW-DF2_prefactor_over_the_top_at_300_°C_per_s": "5.2e+12", "log10_rate_constant_per_s": {"rev-vdW-DF2": [10.7, 11.1, 11.3], "r²SCAN+rVV10": [8.5, 9.3, 9.8], "optB88-vdW": [11.0, 11.3, 11.5], "RPBE": [9.6, 10.2, 10.6], "range": [2.5, 2.0, 1.7], "range_without_RPBE": [2.5, 2.0, 1.7]}}, "backward": {"rev-vdW-DF2_zero_point_change_to_the_top_eV": -0.03, "rev-vdW-DF2_prefactor_over_the_top_at_300_°C_per_s": "8.0e+12", "log10_rate_constant_per_s": {"rev-vdW-DF2": [-7.1, -3.5, -1.1], "r²SCAN+rVV10": [-10.5, -6.4, -3.5], "optB88-vdW": [-5.8, -2.5, -0.2], "RPBE": [-7.3, -3.7, -1.2], "range": [4.7, 3.9, 3.3], "range_without_RPBE": [4.7, 3.9, 3.3]}}, "from_the_gas": {"about": "Of an ideal gas that is trapped at every collision, and then either leaves or takes this step, on 15 sites a nm².", "collisions_per_site_and_s_at_10_Pa": [3800.0, 3400.0, 3200.0], "log10_chance_per_collision": {"rev-vdW-DF2": [0.0, 0.0, -0.1], "r²SCAN+rVV10": [0.0, -0.3, -0.9], "optB88-vdW": [0.0, 0.0, 0.0], "RPBE": [-15.2, -13.6, -12.4], "range": [15.2, 13.6, 12.4], "range_without_RPBE": [0.0, 0.3, 0.9]}}}, "in_rev-vdW-DF2": {"apart": {"SiI3N(CH3)2*": "N to 1 Si", "SiI2N(CH3)2*": "N to 1 Si; Si to 1 Mo and 1 Si; I to 1 Si", "I*": "I to 1 Si"}, "along_the_path": {"before": {"eV_against_the_top_on_the_structures_mesh": -0.24, "parting_Si10–I12_Å": 2.46, "bonded": "N to 1 Si"}, "top": {"eV_against_the_top_on_the_structures_mesh": 0.0, "parting_Si10–I12_Å": 2.86, "bonded": "N to 1 Si; I to 1 Si"}, "after": {"eV_against_the_top_on_the_structures_mesh": -1.38, "parting_Si10–I12_Å": 4.37, "bonded": "N to 1 Si; Si to 2 Si; I to 1 Si"}}, "at_the_top": {"bonds_to_the_slab_Å": {"N5–Si(s)": [1.99], "I12–Si(s)": [2.92]}, "own_bonds_Å": {"C1–N5": 1.5, "N5–C6": 1.5, "N5–Si10": 1.96, "Si10–I11": 2.55, "Si10–I12": 2.86, "Si10–I13": 2.54}, "bader_charge_e": -0.6, "bader_charges_e": {"C1": 0.24, "N5": -1.45, "C6": 0.25, "Si10": 1.24, "I11": -0.39, "I12": -0.27, "I13": -0.42}, "work_function_eV": {"clean": 4.58, "with_it": 4.82}, "largest_move_of_a_slab_atom_Å": 0.63, "wavenumbers_cm-1": "52i 19 24 26 46 54 56 73 85 89 149 188 223 235 247 274 303 334 354 459 469 831 970 1064 1078 1135 1188 1372 1397 1414 1423 1434 1441 2924 2927 3001 3001 3026 3039", "structure_Å": "C1 0.00 0.00 2.46; H2 0.15 0.15 3.54; H3 0.23 -1.04 2.20; H4 0.67 0.67 1.90; N5 -1.42 0.31 2.10; C6 -1.74 1.70 2.59; H7 -1.05 2.41 2.11; H8 -1.60 1.74 3.68; H9 -2.77 1.96 2.33; Si10 -2.51 -1.09 2.94; I11 -4.90 -0.24 2.74; I12 -1.89 -3.82 2.31; I13 -2.01 -0.74 5.41; Si(s) -1.53 0.36 0.12; Si(s) -1.59 -5.78 0.17"}}, "notes": ["SiI3N(CH3)2* is taken as it lands from the gas, with no full bond from its Si to the slab. A form with one may be much lower, and may be the one in which it lands on another face.", "In RPBE the reactant lies above the free molecule at this structure, so that method's rates here mean little."], "run_times": ["a search for a fragment's poses with the learned potential PET-MAD (97 atoms): 738 s on 16 vCPUs (AMD EPYC).", "a search for a step's saddles with the learned potential PET-MAD (97 atoms): 971 s on 16 vCPUs (AMD EPYC).", "rev-vdW-DF2 search for a saddle and its ends in our DFT code, with the learned potential PET-MAD choosing the steps (97 atoms): 1,260 s on 16 vCPUs (AMD EPYC).", "rev-vdW-DF2 relaxation of a slab in our DFT code (84 atoms): 23 s on 16 vCPUs (AMD EPYC).", "rev-vdW-DF2 single point on a slab in our DFT code, with a search for lower electronic states, 3 runs (84 to 97 atoms): 18 to 336 s each on 16 vCPUs (AMD EPYC).", "r²SCAN+rVV10 single point on a slab in our DFT code, with a search for lower electronic states, 2 runs (84 to 97 atoms): 123 to 158 s each on 16 vCPUs (AMD EPYC).", "optB88-vdW single point on a slab in our DFT code, with a search for lower electronic states, 2 runs (84 to 97 atoms): 34 to 74 s each on 16 vCPUs (AMD EPYC).", "RPBE single point on a slab in our DFT code, with a search for lower electronic states, 2 runs (84 to 97 atoms): 23 to 75 s each on 16 vCPUs (AMD EPYC, Intel Xeon).", "searches for saddles and their ends with a learned potential, and not DFT (97 atoms): 31 s on one shared H100.", "rev-vdW-DF2 force constants of an adsorbate by finite differences in our DFT code, 3 runs (97 atoms): 444 to 720 s each on 16 vCPUs (AMD EPYC)."]}